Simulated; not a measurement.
{"step": "Ni(cyclo[CCHCHCHCH])* → Ni* + cyclo[CCHCHCHCH]*", "face": "NiAl(110)", "about": "Part of a network of reactions for the thermal atomic layer deposition of NiAl on itself. The slab was cut from the crystal at rev-vdW-DF2's lattice (a = 2.881 Å), and is 6.2 Å thick, with its lowest 50% of atoms held and Al and Ni outermost. In rev-vdW-DF2 it had the lowest surface energy of 8 endings of 5 low-index faces that aren't polar, each in its smallest cell, at chemical potentials midway between those of the film's equilibria with its two neighbouring solids. In rev-vdW-DF2's tests of this slab with Cl, CO and an adatom, a finer k-mesh than the energies' moved an energy of adsorption by up to 0.02 eV (1.2%), a wider cell (where the site was the same) by 0.01 eV (1.1%), and more held layers by 0.04 eV (2.9%), where the percentages are of those energies' mean size.", "method": "Plane-wave PAW DFT in our DFT code. rev-vdW-DF2 made the structures and vibrations, from starts that learned potentials proposed, and r²SCAN+rVV10, optB88-vdW and RPBE are single points on those structures. optB88-vdW is close kin to rev-vdW-DF2, so their agreement shows little, and RPBE has no dispersion, so it binds large fragments too weakly. A star marks what is adsorbed. Each fragment is alone in its cell on a clean face, where a film that grows is crowded and rough. Energies are electronic, with no zero-point energy unless they say so. The slab is Al32Ni32, with its lowest 32 atoms held, in a cell of 0.94 nm² by 22.5 Å, with a dipole correction. Its k-mesh is 2×2 shifted for structures and 3×3 for energies, which are extrapolated from a Gaussian smearing of 0.2 eV. Each energy had a search for lower electronic states. rev-vdW-DF2's also tested for a magnet, and the other methods have spin only where it found one. Wavenumbers are with the slab held still, so by the reduced mass the stretch of a bond to one of its atoms is too low, by up to about half where that atom is much the lighter. Reactants and products are each at their lowest found, and apart, from runs that aren't among those timed here. Atoms count as bonded within 1.22 times the sum of their covalent radii plus 0.1 Å, and hollows of different stacking aren't told apart.", "search": "The learned potential PET-MAD began 32 scans, and refined the lowest, which it also tried at 24 other places. Another learned potential climbed from 32 copies of the lowest tops. DFT tried 4 of the lowest paths, and a lower one may exist. Moves between sites and conformers are taken to be faster than the step. One calculator jumped between all these structures, which is the likely cause of any warning on its trajectory's energy.", "known_errors": ["Against 15 barriers of small molecules on Ru, Rh, Ir and NiAl, derived from measurements (three are those of functionals that match molecular beams, one of them RPBE), the mean absolute error was 0.41 eV (46% of the mean size) in rev-vdW-DF2, 0.50 (55%) in r²SCAN+rVV10, 0.35 (39%) in optB88-vdW and 0.16 (18%) in RPBE. On average rev-vdW-DF2 put the 7 from the gas 0.56 eV (77%) too low, the 5 splittings on the surface 0.29 eV (31%) too low and the 3 recombinations 0.28 eV (22%) too high. In rev-vdW-DF2, 29 differences between them of over 0.2 eV (0.87 on average) were 58% off, and 86% had the right sign. So rev-vdW-DF2 missed our pass mark (0.2 eV and 25%, with differences under 50% off and 85% right in sign). RPBE met it. Trends between faces are barely tested. No measured case had a halogen, a precursor or a large ligand, or was on Mo or a silicide.", "In all 26 whole reactions that were checked against tabulated enthalpies (of metal halides, carbonyls and RuO₄), all four methods put the way from the gaseous precursor to the film too far uphill, by a mean 1.6 to 1.9 eV a molecule (47% to 57% of the mean size). Their spread doesn't show this error, and how it's shared among the steps is unknown.", "A random 162 steps were searched again on PET-MAD alone, about three times as hard and from another seed. In rev-vdW-DF2 its top was over 0.1 eV lower (about 14% of a typical barrier) in 24, and that much higher in 11. Only 10 of the lower ones were converged saddles that lead to the products, and those were at most 0.5 eV lower.", "As a test of the program alone, VASP made r²SCAN+rVV10 single points on the same structures for 1099 steps of smaller fragments without spin. Its barriers differed from our DFT code's by a mean 0.004 eV (0.6% of their mean size), and by at most 0.03."], "outcome": "In DFT a rough band between a minimum of the reactants and one of the products showed no saddle above both, so the top is the highest minimum on it.", "top_above_the_reactants_eV": {"rev-vdW-DF2": 0.96, "r²SCAN+rVV10": 1.02, "optB88-vdW": 0.96, "RPBE": 1.07, "range": "0.11 eV, 11% of their mean size (0.06 eV without RPBE)"}, "reaction_energy_eV": {"rev-vdW-DF2": 0.65, "r²SCAN+rVV10": 0.72, "optB88-vdW": 0.66, "RPBE": 0.87, "range": "0.22 eV, 30% of their mean size (0.07 eV without RPBE)", "signs": "agree"}, "rates": {"about": "By transition-state theory, at kT/h over the highest in free energy of the top and the two sides, with no tunnelling, diffusion or count of equivalent paths. Where two fragments meet, a constant is per site, and is to be multiplied by both coverages. The adsorbate's atoms vibrate harmonically on a rigid slab, with imaginary modes and those under 50 cm⁻¹ raised to that, which understates the entropy of what is loosely bound.", "°C": [200, 300, 400], "forward": {"rev-vdW-DF2_zero_point_change_to_the_top_eV": -0.05, "rev-vdW-DF2_prefactor_over_the_top_at_300_°C_per_s": "3.9e+13", "log10_rate_constant_per_s": {"rev-vdW-DF2": [3.7, 5.6, 6.9], "r²SCAN+rVV10": [3.0, 5.0, 6.4], "optB88-vdW": [3.7, 5.5, 6.8], "RPBE": [2.5, 4.5, 6.0], "range": [1.2, 1.1, 0.9], "range_without_RPBE": [0.7, 0.6, 0.5]}}, "backward": {"rev-vdW-DF2_zero_point_change_to_the_top_eV": -0.01, "rev-vdW-DF2_prefactor_over_the_top_at_300_°C_per_s": "2.3e+13", "log10_rate_constant_per_s": {"rev-vdW-DF2": [10.1, 10.8, 11.2], "r²SCAN+rVV10": [10.1, 10.8, 11.2], "optB88-vdW": [10.1, 10.7, 11.2], "RPBE": [11.2, 11.6, 12.0], "range": [1.1, 0.9, 0.8], "range_without_RPBE": [0.0, 0.1, 0.0]}}}, "in_rev-vdW-DF2": {"apart": {"Ni(cyclo[CCHCHCHCH])*": "Ni to 2 Al and 2 Ni; C to 1 Al", "Ni*": "Ni to 2 Al and 2 Ni", "cyclo[CCHCHCHCH]*": "C to 1 Al; C to 1 Ni (×2)"}, "along_the_path": {"before": {"eV_against_the_top_on_the_structures_mesh": -0.49, "parting_Ni1–C7_Å": 1.99, "bonded": "Ni to 2 Al and 1 Ni; C to 1 Al and 1 Ni; C to 1 Ni; C to 1 Al"}, "top": {"eV_against_the_top_on_the_structures_mesh": 0.0, "parting_Ni1–C7_Å": 3.15, "bonded": "Ni to 2 Al and 2 Ni; C to 1 Al and 1 Ni; C to 1 Ni; C to 1 Al"}, "after": {"eV_against_the_top_on_the_structures_mesh": 0.0, "parting_Ni1–C7_Å": 3.15, "bonded": "Ni to 2 Al and 2 Ni; C to 1 Al and 1 Ni; C to 1 Ni; C to 1 Al"}}, "at_the_top": {"bonds_to_the_slab_Å": {"Ni1–Ni(s)": [2.3, 2.34], "Ni1–Al(s)": [2.41, 2.52], "C2–Ni(s)": [1.99], "C2–Al(s)": [2.23], "C3–Ni(s)": [2.14], "C9–Al(s)": [2.21]}, "own_bonds_Å": {"C2–C3": 1.47, "C3–C5": 1.44, "C5–C7": 1.38, "C2–C9": 1.45, "C7–C9": 1.44}, "bader_charge_e": -1.54, "bader_charges_e": {"Ni1": -0.56, "C2": -0.47, "C3": -0.16, "C5": -0.06, "C7": -0.07, "C9": -0.33}, "work_function_eV": {"clean": 4.89, "with_it": 4.46}, "d_band_centre_of_the_bonded_atoms_when_clean_eV": -1.53, "largest_move_of_a_slab_atom_Å": 0.22, "wavenumbers_cm-1": "78 89 105 137 158 184 195 209 326 580 589 667 706 736 805 807 857 988 1006 1038 1082 1108 1245 1277 1346 1438 3023 3070 3093 3119", "structure_Å": "Ni1 0.00 0.00 1.48; C2 -1.04 4.51 1.54; C3 -2.26 3.82 1.98; H4 -3.21 4.35 2.14; C5 -1.90 2.74 2.87; H6 -2.61 2.11 3.40; C7 -0.52 2.71 2.99; H8 0.05 2.04 3.64; C9 0.03 3.76 2.19; H10 1.07 4.09 2.25; Al(s) -1.61 1.02 0.00; Al(s) 1.67 -1.26 0.06; Ni(s) 1.02 1.17 -0.22; Ni(s) -0.91 -1.42 -0.15; Al(s) 0.14 3.39 0.02; Ni(s) -0.89 5.75 0.00; Ni(s) -2.46 3.39 -0.10"}}, "notes": ["Another path has a saddle in rev-vdW-DF2, at +0.06 eV from this top."], "run_times": ["a search for a fragment's poses with the learned potential PET-MAD (74 atoms): 202 s on 16 vCPUs (AMD EPYC).", "a search for a step's saddles with the learned potential PET-MAD (74 atoms): 1,192 s on 16 vCPUs (AMD EPYC).", "rev-vdW-DF2 search for a saddle and its ends in our DFT code, with the learned potential PET-MAD choosing the steps (74 atoms): 867 s on 16 vCPUs (AMD EPYC).", "rev-vdW-DF2 relaxation of a slab in our DFT code (64 atoms): 23 s on 16 vCPUs (AMD EPYC).", "rev-vdW-DF2 single point on a slab in our DFT code, with a search for lower electronic states, 3 runs (64 to 74 atoms): 11 to 158 s each on 16 vCPUs (AMD EPYC).", "r²SCAN+rVV10 single point on a slab in our DFT code, with a search for lower electronic states, 2 runs (64 to 74 atoms): 71 to 89 s each on 16 vCPUs (AMD EPYC).", "optB88-vdW single point on a slab in our DFT code, with a search for lower electronic states, 2 runs (64 to 74 atoms): 18 to 38 s each on 16 vCPUs (AMD EPYC).", "RPBE single point on a slab in our DFT code, with a search for lower electronic states, 2 runs (64 to 74 atoms): 17 to 26 s each on 16 vCPUs (AMD EPYC).", "searches for saddles and their ends with a learned potential, and not DFT (74 atoms): 24 s on one shared H100.", "rev-vdW-DF2 force constants of an adsorbate by finite differences in our DFT code, 2 runs (74 atoms): 241 to 282 s each on 16 vCPUs (AMD EPYC)."]}